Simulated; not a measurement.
{"formula": "MgBeSi2P4", "space_group": "I-4", "property": "quasiparticle band gap", "method": {"name": "G₀W₀ from r²SCAN, without phonons or spin–orbit coupling", "program": "dft", "known_error": "In our tests on 44 semiconductors without heavy atoms, none an oxide, G₀W₀ from r²SCAN missed the measured band gap by 0.15 eV on average, and was more often too wide."}, "notes": ["The DFT code gives the quasiparticle levels, and our own scripts extrapolate them in plane waves and k-points and interpolate them onto a denser mesh of k-points."], "caution": "Some of these results are doubtful; see the notes after them.", "structure": {"cell": {"a": 5.368, "c": 10.417}, "sites": [["Mg", "2a", 0, 0, 0], ["Be", "2c", 0, 0.5, 0.25], ["Si", "2b", 0, 0, 0.5], ["Si", "2d", 0, 0.5, 0.75], ["P", "8g", 0.2288, 0.2354, 0.3657]], "relaxed_in": "r²SCAN", "starting_structure": "a calculated one from the Open Quantum Materials Database"}, "values": {"band_gap_eV": 2.23, "gap_type": "direct", "valence_top_at": "Γ", "conduction_bottom_at": "Γ", "least_direct_gap_eV": 2.23, "numerical_error_eV": 0.06, "quasiparticle_weight_at_valence_top": 0.77, "quasiparticle_weight_at_conduction_bottom": 0.8, "gap_between_the_same_states_in_r²SCAN_eV": 1.57, "gap_between_the_same_states_with_bare_exchange_eV": 7.0}, "ground_state": {"method": "r²SCAN", "program": "dft", "energy_above_hull_meV_per_atom": 54, "band_gap_eV": 1.57, "magnetic_order": "none"}, "notes_on_the_results": {"notes": ["Those differ slightly, which adds to the error of any difference between the runs, and can by itself fail a check.", "On 64 k-points, with the screening and the empty bands cut off at 100 eV, G₀W₀'s gap is an unconverged 2.06 eV. Extrapolating the mesh, from 32 and 64 points, changes that by 0.00 eV. Extrapolating the basis, by runs with harder PAW files and cutoffs of up to 260 eV on a coarser mesh, and by a remainder that is fitted to higher cutoffs in small cells, changes it by +0.17 eV. The numerical error is about ±0.06 eV, mostly from the basis."]}, "run_times": {"this_property": ["G₀W₀@r²SCAN quasiparticle energies with their ground state, 4 runs (8 atoms, 361 bands, 100 eV screening cutoff): from 7 s (4 k-points) to 35 s (4×4×4 k-mesh) on 4 vCPUs (AMD EPYC), summing to 70 s.", "G₀W₀@r²SCAN quasiparticle energies with their ground state, 3 runs (8 atoms, 4 k-points): from 42 s (388 bands, 105 eV screening cutoff) to 5.8 min (1,450 bands, 260 eV screening cutoff) on 4 vCPUs (AMD EPYC), summing to 8.0 min.", "r²SCAN single point with band energies, 2 runs (8 atoms, 75 k-points): 4 s (bands at 5 k-points) and 6 s (bands at 4 k-points) on 4 vCPUs (AMD EPYC).", "Together these used 37 vCPU-minutes."]}}